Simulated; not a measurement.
{"material": "amorphous Zr₅₀Bi₃₇Ti₁₃ oxide", "nominal_atomic_percent": {"Bi": 13.14, "O": 64.48, "Ti": 4.62, "Zr": 17.76}, "how_its_cells_were_made": "The learned potential PET-MAD-S 1.6 cooled 6 melts of about 101 atoms (starting temperature 3600 to 4400 K) at 78 to 270 K/ps, with its pressure corrected to DFT's, to 45% of their starting temperature, and then to 300 K in a few ps. VASP, in r²SCAN+rVV10 without spin, then relaxed each glass's atoms and volume at 0 K. Springs kept the hot anions from pairing. So fast a quench leaves more disorder than a real glass has, and the composition may really crystallise or unmix.", "cell": "Number 3 of 6. One cell's values scatter about the glass's.", "atoms_in_the_cell": {"Bi": 14, "O": 65, "Ti": 4, "Zr": 18}, "structure": {"method": "A learned potential's quench, last relaxed in r²SCAN+rVV10 by our DFT code.", "cubic_cell_side_angstrom": 11.239, "positions_angstrom": {"Bi": [[9.28, 6.26, 11.02], [10.74, 9.28, 3.04], [3.23, 3.57, 6.8], [2.43, 4.01, 2.68], [2.36, 8.03, 7.27], [0.2, 0.9, 7.85], [0.05, 4.66, 4.96], [10.32, 8.79, 6.68], [5.26, 6.68, 5.25], [8.63, 3.36, 1.88], [3.89, 0.68, 1.59], [7.85, 3.59, 5.51], [5.35, 5.98, 1.47], [1.16, 9.7, 10.56]], "O": [[2.78, 7.37, 9.21], [10.83, 8.81, 9.38], [0.36, 3.12, 9.34], [10.74, 2.48, 1.16], [6.21, 6.76, 7.57], [3.23, 2.6, 4.54], [3.07, 10.65, 3.18], [8.5, 10.67, 2.16], [4.2, 5.93, 10.97], [1.84, 4.34, 0.62], [3.28, 0.02, 5.67], [1.35, 8.43, 3.45], [9.6, 10.64, 7.82], [7.62, 7.33, 2.76], [0.42, 0.58, 10.79], [4.43, 3.6, 2.26], [9.18, 1.72, 3.38], [10.38, 6.77, 7.49], [0.06, 0.12, 3.23], [11.06, 9.82, 1.02], [4.03, 9.26, 7.2], [6.35, 10.0, 3.4], [8.8, 10.95, 5.07], [3.55, 6.3, 2.51], [9.91, 7.63, 4.8], [9.56, 1.78, 6.41], [1.81, 7.64, 0.79], [8.46, 8.39, 0.29], [7.86, 1.7, 8.71], [9.47, 5.08, 3.57], [5.63, 3.97, 5.05], [6.11, 2.32, 10.6], [2.19, 1.8, 7.3], [8.34, 1.69, 0.56], [4.43, 10.68, 9.53], [9.89, 4.52, 6.51], [0.36, 5.94, 9.9], [0.46, 0.17, 5.73], [1.78, 10.55, 8.27], [6.82, 2.54, 2.93], [6.11, 8.55, 5.65], [8.31, 8.44, 7.36], [7.21, 10.33, 8.87], [7.06, 1.58, 5.56], [2.15, 1.81, 2.24], [5.21, 0.86, 3.84], [3.02, 1.9, 10.86], [4.55, 1.99, 8.19], [9.06, 10.9, 10.65], [8.23, 7.11, 9.44], [7.8, 4.68, 0.05], [3.21, 4.53, 8.97], [7.4, 4.24, 7.47], [5.37, 8.14, 9.55], [7.65, 6.09, 5.49], [3.98, 8.35, 4.26], [3.76, 6.44, 6.86], [1.32, 4.62, 6.8], [5.31, 8.15, 1.24], [5.75, 4.59, 9.38], [3.38, 9.85, 0.72], [0.35, 2.55, 4.59], [5.94, 10.81, 6.67], [9.22, 4.81, 9.1], [6.23, 10.42, 0.32]], "Ti": [[4.82, 9.46, 10.78], [10.22, 1.08, 4.83], [8.66, 6.61, 4.08], [5.13, 2.76, 3.84]], "Zr": [[6.14, 8.95, 7.68], [1.93, 0.88, 4.32], [2.99, 8.41, 2.42], [7.26, 0.61, 10.41], [7.4, 0.57, 3.68], [2.1, 6.15, 10.84], [10.06, 0.49, 1.08], [7.2, 9.06, 1.75], [3.56, 0.17, 7.71], [11.15, 4.82, 8.3], [4.68, 6.23, 8.88], [8.36, 6.19, 7.54], [4.83, 10.12, 4.86], [8.91, 9.18, 9.56], [7.51, 3.64, 9.44], [1.04, 2.5, 11.1], [7.94, 0.42, 7.04], [4.34, 3.0, 9.84]]}}, "density": {"method": "The volume that VASP's r²SCAN+rVV10 gave after the learned potential's quench.", "known_error": "It was 4% from the measured density (root mean square) in 45 oxide glasses and dense films.", "g_per_cm3": 6.78}, "thermal_conductivity": {"method": "Calculated by the harmonic theory of Allen and Feldman, in r²SCAN+rVV10 without spin, by our plane-wave PAW DFT code. That relaxed the cell's atoms again at its volume, to 0.003 eV/Å, and found its force constants by perturbation theory, at 500 eV and Γ. They were interpolated to 4×4×4 wavevectors, with the long-ranged forces of the Born charges. A mode's diffusivity sums its couplings to the others by the heat flux, and we gave that sum's delta function a Gaussian's standard deviation of 1 meV, which is four spacings of the lower half of the modes. The modes have Bose–Einstein statistics, and the structure is frozen at every temperature. Anharmonicity, the long free paths of sound waves, any electrons' heat and a film's interfaces are left out.", "known_error": "It usually reads low, and it failed its check on films. For about 55 bulk oxide glasses at room temperature, it gave a median 0.8 of the measured value, and 0.65 to 1.1 for eight in ten. About a quarter of those were measured as diffusivities, which we multiplied by our own heat capacities. For 19 oxide and nitride films the median was 0.8 too, but that range was 0.5 to 1.6, and it predicted the changes between one laboratory's films no better than assuming none. In–Zn and In–Ga–Zn oxides read 0.45 to 0.75, and no oxide of Hf or Zr could be checked. Other temperatures are nearly unchecked, and the cold values can be much lower still, as Si₃N₄'s was at 100 K.", "at_300_k_w_per_m_k": 0.76, "along_x_y_and_z_at_300_k_w_per_m_k": [0.783, 0.753, 0.745], "by_temperature_w_per_m_k": {"100 K": 0.37, "150 K": 0.52, "200 K": 0.63, "250 K": 0.707, "300 K": 0.76, "400 K": 0.826, "500 K": 0.862, "600 K": 0.884}}, "dielectric_response": {"method": "Perturbation theory in r²SCAN+rVV10 by our DFT code, on a shifted 2×2×2 mesh, with the ions' part from the harmonic modes at Γ. One soft mode can dominate that part in a cell.", "known_error": "These weren't themselves checked against measurements. In 356 oxide cells both constants were a median 2% above those of a method in VASP, whose static constant erred by about 25% against measured oxides. That one was 1.6 to 1.8 times too high for five of nine films with much La or Zr, and only 0.4 to 0.6 of the four highest measured constants, those of Nb₂O₅, SrTa₂O₆, LaLuO₃ and a bismuth borate.", "electronic_dielectric_constant": 5.08, "static_dielectric_constant": 28.4, "mean_born_charges_e": {"Bi": 4.17, "O": -2.63, "Ti": 4.59, "Zr": 5.23}}, "notes_on_the_results": {"remarks": ["1 of the 6 melts showed Bragg peaks at first, and ended amorphous only when cooled again, faster."]}, "run_times": ["r²SCAN+rVV10 relaxation, perturbation theory with a field and Allen–Feldman sums in our DFT code (101 atoms): 780 s on 16 vCPUs (Intel Xeon)."]}